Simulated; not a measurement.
{"formula": "GeSi", "space_group": "F-43m", "property": "core-level binding energy in X-ray photoemission", "of": {"line": "Ge 3d5/2"}, "method": {"name": "HSE06 without the valence electrons' spin–orbit coupling, with a core electron taken out of one atom in a supercell of 32 atoms, and the valence electrons relaxed (ΔSCF)", "program": "dft", "known_error": "In our tests without moments, this calculation in HSE06 put 15 measured lines of elements past Ti too low by 0.4 to 2.8 eV, so only differences between one element's crystals should be set against measurements."}, "notes": ["The hole leaves the supercell charged. The DFT code adds 0.18 eV for its periodic images, with the electrons' permittivity of 13.0 that it gives in r²SCAN.", "Counted from the valence band's top, an energy tells as much of that top as of the atom's charge, and a spectrum that is counted from the Fermi level would lie higher.", "The energies are the calculation's own, with no measured line to set their scale. In the supercell, the DFT code's search for a lower state of the electrons was off. Satellites, vibrations and surfaces are left out."], "values": {"binding_energy_from_the_valence_band_top_eV": 28.7, "counted_from": "the valence band's top"}, "structure": {"cell": {"a": 5.545}, "sites": [["Ge", "4a", 0, 0, 0], ["Si", "4c", 0.25, 0.25, 0.25]], "relaxed_in": "r²SCAN", "starting_structure": "a calculated one from the Materials Project"}, "ground_state": {"method": "r²SCAN", "program": "dft", "energy_above_hull_meV_per_atom": 13, "magnetic_order": "none"}, "notes_on_the_results": {"notes": ["The same calculation in plain r²SCAN gives 29.73 eV. Part of that difference is the core's own, and alike in all of the element's crystals.", "The remaining notes are on the crystal's structure and ground state.", "At its size, the gap in r²SCAN is typically 20 to 40% too narrow, by our tests, and can be under half the real one."]}, "run_times": {"this_property": ["HSE06 single point (2 atoms, 432 k-points): 6 s on 16 vCPUs (AMD EPYC).", "r²SCAN DFPT permittivity and Born charges with their ground state (2 atoms, 9×9×9 k-mesh, 12×12×12 k-mesh for the density and further k-points of its own for the field's response): 17 s on 4 vCPUs (AMD EPYC).", "pydefect, image-charge correction: 2 s on 4 vCPUs (AMD EPYC).", "HSE06 ΔSCF core-level binding energy from a ground state and a spin-polarised core-hole run (32 atoms, 3×3×3 k-mesh): 6.7 min on 16 vCPUs (AMD EPYC).", "r²SCAN single point (2 atoms, 432 k-points): 4 s on 4 vCPUs (AMD EPYC).", "r²SCAN ΔSCF core-level binding energy from a ground state and a spin-polarised core-hole run (32 atoms, 3×3×3 k-mesh): 23 s on 16 vCPUs (AMD EPYC).", "Together these used 1.9 vCPU-hours."]}}